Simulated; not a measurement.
{"defect": "N in place of O", "place": "0.9 Å from the electrode's outer plane at interface 1", "stack": "amorphous HfO₂ between Pt(111) electrodes", "series": ["N in place of O, in a stack of amorphous HfO₂ between Pt(111) electrodes, by its depth", "Impurities in place of O at interface 1, in a stack of amorphous HfO₂ between Pt(111) electrodes, by the element", "N in place of O at the interface, for amorphous HfO₂ between electrodes, by the electrode"], "model": "The clean cell has 213 atoms and an area of 101 Å², with sides of 10.0 and 10.0 Å. It repeats the electrode and the oxide with no vacuum, so it's a shorted capacitor with two interfaces, whose outer planes of metal are 19.1 Å apart. The electrode is 5 atomic planes of fcc Pt(111). It has r²SCAN's lattice. The oxide has its exact formula, with no further oxygen for the electrode. So thin a glass lies partly in layers along the electrodes. The learned potential PET-MAD melted the oxide and cooled it over 19 ps to its bulk's density, with springs that kept the electrode whole and the layers from mixing. r²SCAN took the lowest of 3 such stacks, tried 28 local disturbances on it (none of the last round lowered it by over 0.06 eV), and relaxed its atoms and period. It is one model, and a real interface has many structures. A barrier comes from a straight line through the oxide's inner potentials, extended towards the metal, though in a glass they can bend. ", "method": "Plane-wave PAW DFT, with waves that fade out about a cutoff of 510 eV and end at 561, a shifted 2×2×1 k-mesh and 0.2 eV of Gaussian smearing, extrapolated to none. The meta-GGA r²SCAN relaxed all the atoms. The screened hybrid HSE06, the meta-GGA LAK and the GGA PBEsol are single points on its structures. Each functional's last run had a search for lower electronic states, and a free spin unless a note says otherwise. A hybrid gives the oxide the widest gap of these, and is the least suited to the metal. The learned potential PET-MAD relaxed 14 starts at this site. r²SCAN relaxed 3 of the resulting forms. Before r²SCAN's lowest form was chosen, another learned potential relaxed 64 distortions of the best so far, and r²SCAN relaxed 3 of the new forms that it gave. The lattice is the clean stack's. Every formation energy includes r²SCAN's step to a 4×4×1 mesh, which is +0.04 eV. The oxide's band edges are its bulk's in the same functional, lined up by the potential at its inner atoms. A glass's lie in the tails of its bands. The cell is neutral, so any charge on the defect comes from the electrodes, whose Fermi level sets it. Every value is for this cell's 9.9 × 10¹³ defects per cm², with no correction to a lone defect. Inside the oxide that density favours smaller charges, lowers a positive defect's levels and raises a negative one's. No value has vibrations or temperature.", "known_errors": "Against 10 measured barriers for electrons, in stacks with stoichiometric interfaces, HSE06 was 1.34 eV off on average (42% of their size), mostly too low. That failed our check, as it did no better between like cases than predicting no change. Against 8 measured barriers for electrons, in stacks with oxidised interfaces, HSE06 was 0.80 eV off on average (25% of their size), mostly too low. That failed our check, as it did no better between like cases than predicting no change. A defect's shift of the barrier had the measured sign in 9 of 9 cases in HSE06, as a median over sites, though 7 of those medians were under 0.1 eV. No formation energy or size of a shift was checked. Where this model's barriers differ from a real gate's, a defect inside the oxide can take another charge there, and its energy differs by about its charge times that. In r²SCAN, doubling the cell's area (at one k-point) lowered the formation energies of charged defects inside the oxide by 0.07 to 0.21 eV in HfO₂ (four cases, averaging 3.5% of their mean size) and by 0.4 to 0.5 eV in SiO₂ (three, 23%). It moved two in amorphous Al₂O₃ by −0.1 and +0.7 eV, the second of which had rebuilt the small cell's glass, and two at an interface by up to 0.06 eV. A harder search, from other random starts, agreed within 0.02 eV in 22 of 23 sampled cases, and lowered one O vacancy in a glass by 1.4 eV (23%). Both used only PET-MAD. Further starts from another learned potential lowered 5 of 50 cases by over 0.1 eV, by a median of 0.4 eV (19%) and up to 4.8, and the method says whether this case had those. No search annealed, so a lower form can still be missed, above all in a glass.", "notes": ["In r²SCAN the bonding also changed over 5 Å from the defect (11 bonds), which is particular to this model, and the bands' shifts include that dipole. Atoms there moved by up to 1.1 Å, so in another cell the energy could differ by half an eV or more.", "The barrier's shift is this form's, and not the defect's in general. In r²SCAN another form, in which no atom has left its site, is 1.53 eV higher, and at this cell's density shifts it by −0.12 eV instead of −0.29.", "The defect's forces on r²SCAN's structure reach 0.6 eV/Å in HSE06, so a relaxation of its own would lower that energy.", "With a free spin HSE06 makes a false magnet of this electrode (0.46 μB on its average atom), so its values here have no spin.", "With a free spin LAK makes a false magnet of this electrode (0.43 μB on its average atom), so its values here have no spin."], "conventions": "A formation energy exchanges atoms with N₂ molecules and O₂ molecules. Edges and peaks count from the Fermi level, and the near atoms' places from the defect, with z rising through the oxide from interface 1 to 2. The barrier runs from the Fermi level to the oxide's conduction edge. The bands' shift fades towards a far electrode because the two are shorted. The barrier's shift follows that of the bands back to the nearer interface, and a positive one raises the electrode's effective work function.", "the_site_in_the_clean_stack_in_r²SCAN": [{"atom": "O115", "bonds_angstrom": ["Hf 2.00", "Hf 2.04", "Pt 2.08"], "bader_charge": -1.2}], "electron_barrier_of_the_clean_interface_eV": {"HSE06": 3.23, "LAK": 2.77, "r²SCAN": 2.7, "PBEsol": 2.36}, "agreement_of_the_functionals": {"formation_energy": "the same sign in all, with a spread of 0.54 eV, or 18% of its mean size", "shift_of_the_barrier": "the same sign in all, with a spread of 0.05 eV, or 17% of its mean size"}, "relaxed_structure": {"r²SCAN": {"bonds_angstrom": {"N214": {"Pt62": 1.96, "Pt63": 1.97, "Pt74": 2.01, "Hf154": 2.2}}, "new_bonds_between_host_atoms_angstrom": {"O78–Hf200": 2.47, "Hf85–O94": 2.3, "O103–Hf164": 2.27, "O113–Hf168": 2.02, "O122–Hf131": 2.36, "Hf179–O192": 2.42, "O187–Hf190": 2.27, "O202–Hf205": 2.23}, "broken_bonds_angstrom": {"Pt70–Hf193": 3.68, "Pt73–O86": 2.59, "Pt74–O76": 2.9, "Hf79–O86": 2.86, "O94–Hf151": 3.29, "O99–Hf168": 3.29, "O101–Hf200": 3.36, "O103–Hf185": 3.31, "O113–Hf180": 3.2, "Hf131–O187": 3.38, "Hf132–O202": 3.17, "O173–Hf179": 3.26}, "largest_move_of_a_host_atom_angstrom": {"within 5 Å": 1.48, "beyond": 1.06}, "near_atoms_angstrom": {"N214": [0.0, 0.0, 0.0], "Pt62": [0.5, -1.61, -0.99], "Pt63": [1.25, 1.17, -0.97], "Pt74": [-1.65, 0.49, -1.04], "Hf154": [-1.19, -0.33, 1.82], "O76": [-1.25, 1.75, 1.55], "O113": [0.3, -1.69, 2.38], "O174": [1.45, 2.28, 1.94], "Pt73": [-2.35, -2.18, -0.99], "Pt66": [3.17, -0.9, -0.88], "Pt75": [-0.78, 3.16, -1.06], "Hf168": [2.19, -2.05, 1.76], "O86": [-2.35, -2.04, 1.59], "O128": [-0.47, 0.38, 3.59], "Pt60": [-1.14, -1.05, -3.33], "Pt49": [1.6, -0.38, -3.33], "Pt46": [-0.37, 1.61, -3.34]}}}, "other_minima_without_the_electronic_search": {"r²SCAN": [{"eV_higher": 0.25, "bonded_to": "three Pt and one Hf"}, {"eV_higher": 0.34, "bonded_to": "three Pt and one Hf"}, {"eV_higher": 0.37, "bonded_to": "two Hf and two Pt"}, {"eV_higher": 0.69, "bonded_to": "two Hf and two Pt"}, {"eV_higher": 1.53, "bonded_to": "two Hf, one O and one Pt"}]}, "electrons": {"HSE06": {"oxide_edges_nearest_the_defect_in_the_clean_stack_eV": {"valence": -2.33, "conduction": 3.23}, "bader_electrons_gained_by_the_electrode": -0.05, "bader_charges": {"N214": -0.91, "Pt62": 0.09, "Pt63": 0.27, "Pt74": 0.08, "Hf154": 2.68}, "their_changes_from_the_clean_stack": {"Pt62": -0.05, "Pt63": 0.23, "Pt74": -0.04, "Hf154": -0.01}, "shift_of_the_oxide's_bands_eV_by_distance_from_that_interface": {"4 Å": -0.1, "7 Å": -0.21, "10 Å": -0.13, "12 Å": -0.08, "15 Å": 0.0}}, "LAK": {"oxide_edges_nearest_the_defect_in_the_clean_stack_eV": {"valence": -1.82, "conduction": 2.77}, "bader_electrons_gained_by_the_electrode": -0.08, "bader_charges": {"N214": -0.97, "Pt62": 0.1, "Pt63": 0.28, "Pt74": 0.09, "Hf154": 2.69}, "their_changes_from_the_clean_stack": {"Pt62": -0.04, "Pt63": 0.24, "Pt74": -0.04, "Hf154": -0.01}, "shift_of_the_oxide's_bands_eV_by_distance_from_that_interface": {"4 Å": -0.1, "7 Å": -0.18, "10 Å": -0.13, "12 Å": -0.08, "15 Å": 0.01}}, "r²SCAN": {"oxide_edges_nearest_the_defect_in_the_clean_stack_eV": {"valence": -1.75, "conduction": 2.7}, "bader_electrons_gained_by_the_electrode": -0.08, "bader_charges": {"N214": -0.93, "Pt62": 0.08, "Pt63": 0.26, "Pt74": 0.08, "Hf154": 2.63}, "their_changes_from_the_clean_stack": {"Pt62": -0.04, "Pt63": 0.22, "Pt74": -0.04, "Hf154": -0.01}, "spin_on_the_near_atoms_muB": 0.0, "shift_of_the_oxide's_bands_eV_by_distance_from_that_interface": {"4 Å": -0.1, "7 Å": -0.17, "10 Å": -0.12, "12 Å": -0.08, "15 Å": 0.01}}, "PBEsol": {"oxide_edges_nearest_the_defect_in_the_clean_stack_eV": {"valence": -1.53, "conduction": 2.36}, "bader_electrons_gained_by_the_electrode": -0.08, "bader_charges": {"N214": -0.87, "Pt62": 0.07, "Pt63": 0.24, "Pt74": 0.07, "Hf154": 2.52}, "their_changes_from_the_clean_stack": {"Pt62": -0.04, "Pt63": 0.2, "Pt74": -0.03, "Hf154": -0.01}, "spin_on_the_near_atoms_muB": 0.0, "shift_of_the_oxide's_bands_eV_by_distance_from_that_interface": {"4 Å": -0.1, "7 Å": -0.17, "10 Å": -0.11, "12 Å": -0.07, "15 Å": 0.01}}}, "run_times": ["search of the defect's forms with the learned potential PET-MAD (213 atoms): 335 s on 16 vCPUs (AMD EPYC).", "relaxation with r²SCAN, 8 runs (213 atoms): 173 to 866 s each on 16 vCPUs (AMD EPYC, Intel Xeon).", "single point with r²SCAN, 4 runs (213 atoms): 204 to 876 s each on 32 vCPUs (AMD EPYC).", "relaxations with a learned potential, and not DFT (213 atoms): 12 s on one shared H100.", "single point with HSE06, 3 runs (213 atoms): 77 to 437 s each on one H200.", "single point with LAK (213 atoms): 2,250 s on 32 vCPUs (AMD EPYC).", "single point with LAK, 2 runs (213 atoms): 473 to 518 s each on 16 vCPUs (AMD EPYC).", "single point with PBEsol, 2 runs (213 atoms): 351 to 498 s each on 32 vCPUs (AMD EPYC, Intel Xeon)."]}